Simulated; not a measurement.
{"formula": "KYCdSe3", "space_group": "Cmcm", "property": "effective masses", "method": {"name": "r²SCAN+rVV10 without spin–orbit coupling or phonons, as the bare bands' conductivity masses, averaged over each edge's carriers at 300 K", "program": "The DFT code and BoltzTraP2 26.3.1", "known_error": "In our tests against HSE06 with spin–orbit coupling, r²SCAN's mean masses were 8% off for the electrons of 12 semiconductors and 13% off for the holes of nine, which were mostly too light."}, "notes": ["A carrier's mass is the harmonic mean over directions.", "The distance to the next band is the least at one k-point, among the states within 0.1 eV of the edge.", "The remaining notes are on the crystal's structure and ground state.", "The gap in r²SCAN+rVV10 is typically 20 to 30% too narrow, by our tests."], "structure": {"cell": {"a": 4.215, "b": 14.544, "c": 11.045}, "sites": [["K", "4c", 0, 0.2526, 0.25], ["Y", "4a", 0, 0, 0], ["Cd", "4c", 0, 0.5391, 0.25], ["Se", "4c", 0, 0.9275, 0.25], ["Se", "8f", 0, 0.369, 0.5496]], "relaxed_in": "r²SCAN+rVV10", "starting_structure": "a calculated one from the Alexandria database"}, "values": {"electron_mass_mₑ": 0.36, "electron_masses_by_direction_mₑ": {"along a": 0.29, "along c": 0.38, "along b": 0.42}, "electron_density_of_states_mass_mₑ": 0.36, "effective_density_of_conduction_states_at_300_K_per_cm3": 5.5e+18, "conduction_bottom_at": "Γ", "distance_to_the_next_conduction_band_eV": 0.26, "hole_mass_mₑ": 1.1, "hole_masses_by_direction_mₑ": {"along a": 0.79, "along b": 0.93, "along c": 2.4}, "hole_density_of_states_mass_mₑ": 1.8, "effective_density_of_valence_states_at_300_K_per_cm3": 5.9e+19, "valence_top_at": "Γ", "distance_to_the_next_valence_band_eV": 0.0}, "ground_state": {"method": "r²SCAN+rVV10", "program": "dft", "energy_above_hull_meV_per_atom": 51, "magnetic_order": "none"}, "run_times": {"this_property": ["r²SCAN+rVV10 single point with band energies, 6 runs (12 atoms, 24 k-points): from 10 s (bands at 42 k-points) to 24 s (bands at 320 k-points) on 16 vCPUs (Intel Xeon), summing to 1.9 min.", "BoltzTraP2, band interpolation and Boltzmann transport (12 atoms, 8 bands, 605 irreducible k-points): 20 s on 4 vCPUs (AMD EPYC).", "Together these used 33 vCPU-minutes."]}}